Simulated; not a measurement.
{"formula": "Ba4BiInO8", "space_group": "Cmmm", "property": "infrared spectrum", "method": {"name": "r²SCAN, from the harmonic vibrations at Γ and the Born charges", "program": "dft", "known_error": "In our tests of r²SCAN on 200 measured infrared and Raman lines of 41 crystals, half of the frequencies were within 1.6% and nine in ten within 7%, soft ones worst, but no intensity was compared with a measurement."}, "notes": ["By symmetry, the optical modes are 6Ag + 5B1g + 2B2g + 5B3g, seen in Raman spectra alone; 7B1u + 6B2u + 7B3u, seen in infrared spectra alone; and Au, seen in neither.", "Only a few kinds of bond are examined in naming a mode's motion, so it may also stretch others.", "The lines are at their harmonic, transverse frequencies, and a negative one is imaginary. Stability away from Γ wasn't calculated. Intensities are areas, averaged over directions and for a mole of the formula as it's written. A relative one has the largest as 100, and is null where symmetry forbids the line. Brackets give the direction of the field that is absorbed. Only the main shares of the kinetic energy are given.", "The values leave out spin–orbit coupling.", "The remaining notes are on the crystal's structure and ground state.", "The gap of an oxide of Zn, Cd, In or tetravalent Sn in r²SCAN is often half the real one."], "caution": "Some of these results are doubtful; see the notes after them.", "values": {"infrared_active_lines": 20, "strongest_line_cm-1": 291, "its_intensity_km_per_mol": 1385, "total_intensity_km_per_mol": 9791, "highest_polar_longitudinal_frequency_cm-1": 637, "lines": [{"frequency_cm-1": -21, "symmetry": "B3g", "relative_intensity": null, "raman_active": true, "kinetic_energy": "O 58%, Ba 42%"}, {"frequency_cm-1": 53, "symmetry": "B1g", "relative_intensity": null, "raman_active": true, "kinetic_energy": "Ba 68%, O 32%"}, {"frequency_cm-1": 67, "symmetry": "B3u (∥ a)", "relative_intensity": 10, "raman_active": false, "kinetic_energy": "Ba 83%"}, {"frequency_cm-1": 72, "symmetry": "B1u (∥ c)", "relative_intensity": 20, "raman_active": false, "kinetic_energy": "Ba 70%, O 19%"}, {"frequency_cm-1": 84, "symmetry": "B3g", "relative_intensity": null, "raman_active": true, "kinetic_energy": "Ba 90%"}, {"frequency_cm-1": 84, "symmetry": "B1g", "relative_intensity": null, "raman_active": true, "kinetic_energy": "Ba 91%"}, {"frequency_cm-1": 99, "symmetry": "B2u (∥ b)", "relative_intensity": 0, "raman_active": false, "kinetic_energy": "Ba 89%"}, {"frequency_cm-1": 103, "symmetry": "B3u (∥ a)", "relative_intensity": 32, "raman_active": false, "kinetic_energy": "Ba 53%, O 22%, In 15%"}, {"frequency_cm-1": 107, "symmetry": "B3g", "relative_intensity": null, "raman_active": true, "kinetic_energy": "Ba 65%, O 35%"}, {"frequency_cm-1": 107, "symmetry": "B1u (∥ c)", "relative_intensity": 21, "raman_active": false, "kinetic_energy": "Ba 62%, O 16%"}, {"frequency_cm-1": 116, "symmetry": "B2g", "relative_intensity": null, "raman_active": true, "kinetic_energy": "O 100%"}, {"frequency_cm-1": 125, "symmetry": "Ag", "relative_intensity": null, "raman_active": true, "kinetic_energy": "Ba 100%"}, {"frequency_cm-1": 139, "symmetry": "B2u (∥ b)", "relative_intensity": 28, "raman_active": false, "kinetic_energy": "Ba 44%, Bi 40%"}, {"frequency_cm-1": 151, "symmetry": "B1g", "relative_intensity": null, "raman_active": true, "kinetic_energy": "O 64%, Ba 36%"}, {"frequency_cm-1": 152, "symmetry": "Ag", "relative_intensity": null, "raman_active": true, "kinetic_energy": "Ba 100%"}, {"frequency_cm-1": 162, "symmetry": "B3u (∥ a)", "relative_intensity": 3, "raman_active": false, "kinetic_energy": "O 60%, Bi 28%"}, {"frequency_cm-1": 173, "symmetry": "B2u (∥ b)", "relative_intensity": 5, "raman_active": false, "kinetic_energy": "In 66%, Bi 16%"}, {"frequency_cm-1": 176, "symmetry": "B1u (∥ c)", "relative_intensity": 14, "raman_active": false, "kinetic_energy": "O 64%, Bi 30%"}, {"frequency_cm-1": 188, "symmetry": "B3u (∥ a)", "relative_intensity": 38, "raman_active": false, "kinetic_energy": "O 65%, In 33%"}, {"frequency_cm-1": 192, "symmetry": "B1u (∥ c)", "relative_intensity": 25, "raman_active": false, "kinetic_energy": "In 52%, O 44%"}, {"frequency_cm-1": 198, "symmetry": "B3g", "relative_intensity": null, "raman_active": true, "kinetic_energy": "O 98%"}, {"frequency_cm-1": 203, "symmetry": "B1g", "relative_intensity": null, "raman_active": true, "kinetic_energy": "O 96%"}, {"frequency_cm-1": 226, "symmetry": "B3u (∥ a)", "relative_intensity": 69, "raman_active": false, "kinetic_energy": "O 84%"}, {"frequency_cm-1": 228, "symmetry": "Au", "relative_intensity": null, "raman_active": false, "kinetic_energy": "O 100%"}, {"frequency_cm-1": 228, "symmetry": "B1u (∥ c)", "relative_intensity": 75, "raman_active": false, "kinetic_energy": "O 88%"}, {"frequency_cm-1": 271, "symmetry": "B3u (∥ a)", "relative_intensity": 16, "raman_active": false, "kinetic_energy": "O 52%, Bi 28%, In 15%"}, {"frequency_cm-1": 284, "symmetry": "B1u (∥ c)", "relative_intensity": 9, "raman_active": false, "kinetic_energy": "O 61%, Bi 19%"}, {"frequency_cm-1": 291, "symmetry": "B2u (∥ b)", "relative_intensity": 100, "raman_active": false, "kinetic_energy": "O 77%"}, {"frequency_cm-1": 298, "symmetry": "B3g", "relative_intensity": null, "raman_active": true, "kinetic_energy": "O 100%"}, {"frequency_cm-1": 304, "symmetry": "B1g", "relative_intensity": null, "raman_active": true, "kinetic_energy": "O 99%"}, {"frequency_cm-1": 337, "symmetry": "Ag", "relative_intensity": null, "raman_active": true, "kinetic_energy": "O 100%"}, {"frequency_cm-1": 433, "symmetry": "Ag", "relative_intensity": null, "raman_active": true, "kinetic_energy": "O 100%", "motion": "stretches In–O"}, {"frequency_cm-1": 470, "symmetry": "B2u (∥ b)", "relative_intensity": 69, "raman_active": false, "kinetic_energy": "O 94%", "motion": "stretches In–O"}, {"frequency_cm-1": 476, "symmetry": "B2u (∥ b)", "relative_intensity": 42, "raman_active": false, "kinetic_energy": "O 95%", "motion": "stretches Bi–O"}, {"frequency_cm-1": 505, "symmetry": "Ag", "relative_intensity": null, "raman_active": true, "kinetic_energy": "O 100%", "motion": "stretches Bi–O"}, {"frequency_cm-1": 511, "symmetry": "B2g", "relative_intensity": null, "raman_active": true, "kinetic_energy": "O 100%", "motion": "stretches Bi–O and In–O"}, {"frequency_cm-1": 586, "symmetry": "B1u (∥ c)", "relative_intensity": 66, "raman_active": false, "kinetic_energy": "O 96%", "motion": "stretches Bi–O and In–O"}, {"frequency_cm-1": 587, "symmetry": "B3u (∥ a)", "relative_intensity": 66, "raman_active": false, "kinetic_energy": "O 96%", "motion": "stretches Bi–O and In–O"}, {"frequency_cm-1": 664, "symmetry": "Ag", "relative_intensity": null, "raman_active": true, "kinetic_energy": "O 100%", "motion": "stretches Bi–O and In–O"}]}, "structure": {"cell": {"a": 6.022, "b": 13.324, "c": 6.026}, "sites": [["Ba", "4i", 0, 0.3556, 0], ["Ba", "4j", 0, 0.1472, 0.5], ["Bi", "2a", 0, 0, 0], ["In", "2c", 0.5, 0, 0.5], ["O", "4i", 0, 0.1596, 0], ["O", "4j", 0, 0.3395, 0.5], ["O", "8o", 0.2465, 0, 0.2436]], "relaxed_in": "r²SCAN", "starting_structure": "a calculated one, made by putting other elements into a structure from the Materials Project or the Crystallography Open Database and relaxing it with the learned potential PET-OMat"}, "ground_state": {"method": "r²SCAN", "program": "dft", "energy_above_hull_meV_per_atom": 0, "magnetic_order": "none"}, "notes_on_the_results": {"notes": ["The Born charges, as means over directions and each element's atoms, are 2.68 for Ba, 4.54 for Bi, 3.58 for In and −2.35 for O. A line's dipole needn't follow from the mean Born charges, since their principal values run from −3.18 to −1.70 for O.", "The lowest vibration at Γ, at 21i cm⁻¹, is too near zero to tell whether the crystal would distort."]}, "run_times": {"this_property": ["r²SCAN DFPT Γ-point phonons, permittivity and Born charges with their ground state (14 atoms, 72 k-points, further k-points of its own for the field's response): 38 s on 16 vCPUs (AMD EPYC)."]}}